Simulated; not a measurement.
{"formula": "Mn3Cr3Sn2O16", "space_group": "Cm", "property": "band gap", "method": {"name": "HSE06, without phonons or spin–orbit coupling, but for the values that name the coupling", "program": "dft", "known_error": "In our tests on 44 magnetic insulators of 3d metals, HSE06 missed the measured gap, mostly an edge of absorption, by 0.7 eV on average, and was usually too wide."}, "notes": ["HSE06 can hold up moments and open a false gap in a compound that is really a metal, as many with one d electron or a mixed valence are.", "That is with the moments along c, and is only an estimate, since a magnet's band edges may be other states in the two methods.", "Coordinates of k are in the reciprocal axes of the conventional cell.", "The remaining notes are on the crystal's structure and ground state.", "r²SCAN+U can choose the wrong magnetic order, or give one to a crystal that really has none."], "caution": "The crystal's structure or ground state is in some doubt; see the notes after the results.", "structure": {"cell": {"a": 9.97, "b": 5.731, "c": 9.358, "beta": 90.04}, "sites": [["Mn", "2a", 0, 0, 0], ["Mn", "4b", 0.0874, 0.2524, 0.4991], ["Cr", "2a", 0.3371, 0, 0.4922], ["Cr", "4b", 0.2513, 0.2499, 0.9949], ["Sn", "2a", 0.5048, 0, 0.7735], ["Sn", "2a", 0.8427, 0, 0.2755], ["O", "2a", 0.0142, 0, 0.3901], ["O", "2a", 0.1659, 0, 0.0985], ["O", "2a", 0.1691, 0, 0.5979], ["O", "2a", 0.3372, 0, 0.898], ["O", "2a", 0.5104, 0, 0.3921], ["O", "2a", 0.6546, 0, 0.6146], ["O", "2a", 0.695, 0, 0.1126], ["O", "2a", 0.8412, 0, 0.8904], ["O", "4b", 0.0919, 0.2437, 0.892], ["O", "4b", 0.2557, 0.2422, 0.3938], ["O", "4b", 0.4121, 0.2774, 0.1145], ["O", "4b", 0.432, 0.2219, 0.6127]], "relaxed_in": "r²SCAN+U (U = 1.7 eV on Mn and 1 eV on Cr)", "starting_structure": "a calculated one from the Alexandria database"}, "values": {"band_gap_eV": 2.12, "gap_type": "direct", "valence_top_at": "zone-boundary point k = (1, 0, 0)", "conduction_bottom_at": "zone-boundary point k = (1, 0, 0)", "least_direct_gap_eV": 2.12, "band_gap_with_spin_orbit_eV": 2.12, "sizes_of_the_largest_moments_within_atomic_spheres_μB": {"Mn": 2.67, "Cr": 1.73}}, "ground_state": {"method": "r²SCAN+U", "program": "dft", "energy_above_hull_meV_per_atom": 118, "band_gap_eV": 0.51, "band_gap_with_spin_orbit_eV": 0.51, "magnetic_order": "ferromagnetic", "kind_of_order_is_decided_in_this_method": false}, "notes_on_the_results": {"notes": ["Both edges belong to the majority spin.", "Spin–orbit coupling doesn't change the gap in r²SCAN+U on this structure, and so is taken not to change HSE06's.", "The remaining notes are on the crystal's structure and ground state.", "The magnetic order is undecided, since the lowest states are too close to rank with confidence."]}, "run_times": {"this_property": ["HSE06 single point with band energies (24 atoms, 30 k-points, bands at 6 k-points, spin-polarised): 1.9 min on 16 vCPUs (AMD EPYC)."]}}